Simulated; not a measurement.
{"formula": "BaCoF5", "space_group": "P2_12_12_1", "property": "relaxed structure and formation energy", "method": {"name": "r²SCAN+U (U = 2.3 eV on Co)", "program": "dft", "known_error": "On oxides and halides with a U in our tests, it missed measured formation enthalpies by 0.03 eV per atom and volumes by 1% on average. Its competing phases and elements may have used one too. Put on one zero, their energies agreed within 0.13 meV per atom in nine of ten, but about one magnetic run in fifty ended in another state."}, "notes": ["A learned potential took the relaxation's first steps, and DFT finished it. No distortion of lower symmetry was looked for, except any that an order of spins or orbitals brings, so the crystal may be unstable against one.", "The hull is built from a list of measured and predicted phases of these elements, in the same method. Most of those were relaxed by a learned potential and then loosely by DFT, which in a few left the potential's cell as it was.", "The energies of the metals with a U, and of O₂, F₂ and Cl₂, each have a shift that is fitted to measured formation enthalpies.", "In our tests on fluorides of Cr and Co, the method favoured the metal's higher valence by about 0.2 eV per metal atom, which bears on the energy above the hull.", "A label such as F1 counts that element's sites, in the structure's order.", "The formation energy is relative to bcc Ba, Co's fitted energy and F₂'s fitted energy.", "In our tests on five chlorides and bromides, the gap in r²SCAN with a U was up to 1.5 eV too narrow. We have tested no fluoride, whose gap may be several eV too narrow.", "r²SCAN+U can choose the wrong magnetic order, or give one to a crystal that really has none."], "caution": "Some of these results are doubtful; see the notes after them.", "values": {"formation_energy_eV_per_atom": -3.095, "energy_above_hull_meV_per_atom": 0, "band_gap_eV": 2.65, "gap_is_direct": true, "least_direct_gap_eV": 2.65, "density_g_per_cm3": 4.92, "volume_Å3_per_atom": 14.05, "magnetic_order": "antiferromagnetic", "kind_of_order_is_decided_in_this_method": true, "net_moment_μB_per_formula_unit": 0.0, "dimensions_of_bonding": 3, "is_polar": false, "nearest_neighbours_Å": {"Co–F": 1.84, "Ba–F": 2.64}, "neighbours": {"Ba": "12 F at 2.64 to 3.17 Å [BaF₁₂ cuboctahedron]", "Co": "6 F at 1.84 to 1.98 Å [CoF₆ octahedron, angles 85 to 95°]", "F1": "2 Co at 1.96 and 1.98 Å (137° apart) and 1 Ba at 2.88 Å", "F2": "1 Co at 1.84 Å and 2 Ba at 2.77 Å", "F3 and F5": "1 Co at 1.86 to 1.94 Å and 3 Ba at 2.73 to 3.05 Å", "F4": "1 Co at 1.93 Å and 3 Ba (1 at 2.64, 1 at 2.78 and 1 at 3.17 Å)"}, "shortest_distances_of_other_pairs_Å": {"Ba–Co": 3.57, "Co–Co": 3.67}, "lowest_mixture_of_other_formulas": [{"formula": "CoF3", "space_group": "C2/c", "share_of_atoms": 0.571, "formation_energy_eV_per_atom": -2.131}, {"formula": "BaF2", "space_group": "Fm-3m", "share_of_atoms": 0.429, "formation_energy_eV_per_atom": -4.197, "structure_is_from": "the Materials Project"}], "energy_above_that_mixture_meV_per_atom": -79}, "structure": {"cell": {"a": 4.99, "b": 5.618, "c": 14.033}, "sites": [["Ba", "4a", 0.2191, 0.1483, 0.1605], ["Co", "4a", 0.1854, 0.1373, 0.4156], ["F", "4a", 0.011, 0.8705, 0.0047], ["F", "4a", 0.0348, 0.8942, 0.4847], ["F", "4a", 0.1108, 0.6406, 0.1741], ["F", "4a", 0.1574, 0.0886, 0.8289], ["F", "4a", 0.1816, 0.6118, 0.8437]], "relaxed_in": "r²SCAN+U (U = 2.3 eV on Co)", "before_relaxation": {"source": "a guess, made by putting other elements into another crystal's structure, and relaxing or resizing it with learned potentials", "space_group": "P2_12_12_1", "cell": {"a": 4.818, "b": 5.683, "c": 13.639}, "sites": [["Ba", "4a", 0.2204, 0.1655, 0.1581], ["Co", "4a", 0.1717, 0.1542, 0.4171], ["F", "4a", 0.0173, 0.8673, 0.0015], ["F", "4a", 0.027, 0.9038, 0.4844], ["F", "4a", 0.1213, 0.6555, 0.168], ["F", "4a", 0.1684, 0.0548, 0.8318], ["F", "4a", 0.1998, 0.5943, 0.8428]]}}, "notes_on_the_results": {"notes": ["Through its 12 F, Ba shares faces with 2 Ba and 3 Co, edges with 4 Ba and 1 Co, and corners with 4 Ba and 2 Co. Through its 6 F, Co shares faces with 3 Ba, an edge with 1 Ba, and corners with 2 Ba and 2 Co (Co–F–Co 137°).", "Learned potentials relaxed some other structures of this formula and put them higher, and DFT didn't calculate them, so one may still be lower.", "Occupations of the d shells' natural orbitals, out of 1 for each spin, with U = 2.3 eV on Co: Co, majority 1.00 × 3, 0.99 × 2 and minority 1.00, 0.31, 0.19, 0.12, 0.11.", "The electrons with a U may settle in several states, and this is the lowest that a search found in this cell.", "The band gap is direct, at the zone-boundary point k = (0.5, 0, 0). Here k is in the reciprocal axes of the conventional cell."]}, "run_times": {"relaxation_and_ground_state": ["The learned potential PET-OMat, first guess at the structure, which DFT may not use (28 atoms): 18 s on 4 vCPUs (AMD EPYC).", "r²SCAN+U single point, 7 runs (28 atoms): from 18 s (24 k-points, light settings) to 1.7 min (24 k-points, spin-polarised) on 4 vCPUs (AMD EPYC), summing to 7.1 min.", "r²SCAN+U single point, 18 runs: from 26 s (28 atoms, 100 k-points) to 78 s (56 atoms, 40 k-points, spin-polarised, light settings) on 16 vCPUs (AMD EPYC), summing to 15 min.", "r²SCAN+U search for the lowest filling of the orbitals, 3 runs (28 atoms, spin-polarised, light settings): from 51 s to 27 min (both of those: 9 k-points) on 4 vCPUs (AMD EPYC), summing to 40 min.", "r²SCAN+U relaxation, 4 runs (28 atoms): from 38 s (100 k-points, 6 steps) to 62 s (24 k-points, spin-polarised, 7 steps) on 16 vCPUs (AMD EPYC), summing to 3.2 min.", "r²SCAN+U single point with band energies, 2 runs (28 atoms, 100 k-points, spin-polarised): 73 s (bands at 30 k-points) and 2.8 min (bands at 107 k-points) on 16 vCPUs (AMD EPYC).", "Together these used 9.1 vCPU-hours."]}}